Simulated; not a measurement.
{"formula": "Li2CuO2F", "space_group": "C2/m", "property": "band gap", "method": {"name": "HSE06, without phonons or spin–orbit coupling, but for the values that name the coupling", "program": "dft", "known_error": "In our one test on a compound with trivalent Cu, Ag or Au, the mixed-valent AgO, HSE06's gap was a few tenths of an eV narrower than the measured one, though it often overstates other metals' gaps between d levels."}, "notes": ["If this gap lies between the filled and the empty d levels of Cu, HSE06 may overstate it, since in pyrite it sets such levels over 1 eV farther apart than GW does (Zhang and Jiang, 2021, Front. Chem. 9, 747972).", "HSE06's band edges were sought on its k-mesh, at points where the ground state's bands lie at or near their edges, and where its own levels pointed to a narrower gap. So a place that symmetry doesn't fix is usually taken from those bands, and is only rough.", "Coordinates of k are in the reciprocal axes of the conventional cell."], "values": {"band_gap_eV": 2.5, "gap_type": "indirect", "valence_top_at": "zone-boundary point k = (0, 0, 0.5)", "conduction_bottom_at": "near k = (0, 0.29, 0.01)", "least_direct_gap_eV": 2.92, "least_direct_gap_at": "near k = (0.12, 0.33, 0.1)", "band_gap_with_spin_orbit_eV": 2.5}, "structure": {"cell": {"a": 5.582, "b": 2.705, "c": 14.538, "beta": 100.76}, "sites": [["Li", "2a", 0, 0, 0], ["Li", "2d", 0, 0.5, 0.5], ["Li", "4i", 0.1743, 0, 0.8375], ["Cu", "4i", 0.343, 0, 0.6692], ["O", "4i", 0.1611, 0, 0.2465], ["O", "4i", 0.1537, 0, 0.4152], ["F", "4i", 0.3892, 0, 0.0793]], "relaxed_in": "r²SCAN", "starting_structure": "a calculated one, made by putting other elements into a structure from the Materials Project or the Crystallography Open Database and relaxing it with the learned potential PET-OMat"}, "ground_state": {"method": "r²SCAN", "program": "dft", "energy_above_hull_meV_per_atom": 33, "band_gap_eV": 0.91, "magnetic_order": "none"}, "notes_on_the_results": {"notes": ["Spin–orbit coupling doesn't change the gap in r²SCAN on this structure, and so is taken not to change HSE06's.", "In hindsight, the test on AgO probably shows no error of HSE06's."]}, "run_times": {"this_property": ["HSE06 single point with band energies (12 atoms, 150 k-points, bands at 7 k-points): 10 s on 16 vCPUs (AMD EPYC).", "r²SCAN+SOC single point with band energies (12 atoms, 150 k-points, with a search for the band edges over many further k-points): 13 s on 16 vCPUs (AMD EPYC).", "Together these used 6.1 vCPU-minutes.", "Of these, the runs added for a study of the band edges with spin–orbit coupling (methods run: r²SCAN+SOC) used 3.5 vCPU-minutes.", "A calculation may also rest on runs that weren't added for it."]}}